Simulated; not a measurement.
{"formula": "C13H17N7O", "space_group": "P-1", "property": "band gap", "method": {"name": "HSE06, without phonons or spin–orbit coupling, but for the values that name the coupling", "program": "dft", "known_error": "In our tests on crystals of molecules or rare-gas atoms, HSE06's gap was 2 to 4.6 eV narrower than our G₀W₀'s and 3.8 narrower than one measured band gap, though 0.3 above one edge of absorption."}, "notes": ["HSE06's band edges were sought on its k-mesh, at points where the ground state's bands lie at or near their edges, and where its own levels pointed to a narrower gap. So a place that symmetry doesn't fix is usually taken from those bands, and is only rough.", "Coordinates of k are in the reciprocal axes of the conventional cell."], "structure": {"cell": {"a": 6.77, "b": 7.897, "c": 12.873, "alpha": 94.33, "beta": 93.34, "gamma": 102.72}, "sites": [["C", "2i", 0.0136, 0.2607, 0.2956], ["C", "2i", 0.0307, 0.8052, 0.6095], ["C", "2i", 0.0792, 0.2776, 0.4821], ["C", "2i", 0.0677, 0.138, 0.9134], ["C", "2i", 0.1271, 0.2855, 0.7554], ["C", "2i", 0.1675, 0.4103, 0.2914], ["C", "2i", 0.2173, 0.4758, 0.1909], ["C", "2i", 0.2298, 0.4281, 0.4789], ["C", "2i", 0.2302, 0.4552, 0.9211], ["C", "2i", 0.2739, 0.4951, 0.384], ["C", "2i", 0.3353, 0.6451, 0.0779], ["C", "2i", 0.3827, 1.0049, 0.375], ["C", "2i", 0.3994, 0.7428, 0.9214], ["H", "2i", -0.0298, 0.2249, 0.7274], ["H", "2i", 0.0458, 0.2252, 0.5561], ["H", "2i", 0.086, 0.9218, 0.1206], ["H", "2i", 0.0703, 0.8025, 0.7763], ["H", "2i", 0.0679, 0.1578, 0.9975], ["H", "2i", 0.1512, 0.9208, 0.6076], ["H", "2i", 0.1682, 0.0515, 0.893], ["H", "2i", 0.1717, 0.4127, 0.7263], ["H", "2i", 0.2261, 0.202, 0.7283], ["H", "2i", 0.2815, 0.0504, 0.3194], ["H", "2i", 0.3129, 0.4943, 0.5504], ["H", "2i", 0.2895, 0.9181, 0.425], ["H", "2i", 0.3922, 0.6119, 0.3812], ["H", "2i", 0.4693, 0.118, 0.4249], ["H", "2i", 0.4452, 0.8253, 0.2756], ["H", "2i", 0.4421, 0.8588, 0.7864], ["H", "2i", 0.4845, 0.002, 0.0991], ["O", "2i", 0.478, 0.0766, 0.6759], ["N", "2i", 0.1375, 0.3029, 0.8691], ["N", "2i", 0.159, 0.3755, 0.1024], ["N", "2i", 0.2371, 0.4836, 0.0288], ["N", "2i", 0.325, 0.6405, 0.1806], ["N", "2i", 0.3164, 0.5869, 0.8693], ["N", "2i", 0.4182, 0.7782, 0.0261], ["N", "2i", 0.4719, 0.8741, 0.8645]], "relaxed_in": "r²SCAN+rVV10", "starting_structure": "a measured one from the Crystallography Open Database"}, "values": {"band_gap_eV": 4.08, "gap_type": "direct", "valence_top_at": "near k = (−0.51, 0.35, 0.04)", "conduction_bottom_at": "near k = (−0.51, 0.35, 0.04)", "least_direct_gap_eV": 4.08, "band_gap_with_spin_orbit_eV": 4.08}, "ground_state": {"method": "r²SCAN+rVV10", "program": "dft", "energy_above_hull_meV_per_atom": 176, "band_gap_eV": 3.27, "magnetic_order": "none"}, "notes_on_the_results": {"notes": ["The conduction bands are as low at the zone-boundary point k = (0.5, −0.5, 0), to within 0.01 eV.", "Spin–orbit coupling doesn't change the gap in r²SCAN on this structure, and so is taken not to change HSE06's.", "The remaining notes are on the crystal's structure and ground state.", "Its volume ends 7% smaller than in the measured structure from which it began. The calculation leaves out thermal and zero-point expansion."]}, "run_times": {"this_property": ["HSE06 single point with band energies (76 atoms, 8 k-points, bands at 7 k-points): 22 s on 32 vCPUs (AMD EPYC).", "r²SCAN single point, 2 runs (76 atoms): 11 s (18 k-points) and 27 s (64 k-points) on 16 vCPUs (Intel Xeon).", "r²SCAN single point with band energies, 3 runs (76 atoms, 18 k-points): from 19 s (bands at 15 k-points) to 29 s (bands at 46 k-points) on 16 vCPUs, summing to 73 s.", "r²SCAN+SOC single point with band energies (76 atoms, 18 k-points, with a search for the band edges over many further k-points): 35 s on 16 vCPUs (Intel Xeon).", "Together these used 51 vCPU-minutes.", "Of these, the runs added for a study of the band edges with spin–orbit coupling (methods run: r²SCAN, r²SCAN+SOC) used 39 vCPU-minutes.", "A calculation may also rest on runs that weren't added for it."]}}